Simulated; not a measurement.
{"material": "amorphous Sr₀.₇Hf₀.₃O₁.₃ on Si", "family": "amorphous insulators on silicon, germanium and other cubic channels", "design": {"channel": "Si", "host": "Sr", "guest": "Hf", "share": 0.3, "nitrogen": 0}, "what": "one periodic stack of amorphous Sr₀.₇Hf₀.₃O₁.₃ and Si(001), with two interfaces", "formula": "Hf14Sr33O77Si88", "method": "A stack is periodic, with two abrupt interfaces on Si(001), and has no native oxide, interlayer, hydrogen or fixed charge. The insulator has just enough extra anions to take the electrons of the faces' cut bonds. The insulator was melted and quenched between the faces by the learned potential PET-MAD, with every mass set to 25 u, under restraints that keep the channel whole, its back bonds free of anions, the anions apart and the film unpolarised. Then r²SCAN relaxed it for up to about eight steps at one k-point, with the channel's inner planes held, and lined up the two sides by the potentials at their atoms. The insulator's edges are medians over 6 cells of the glass alone, which PET-MAD quenched and r²SCAN relaxed. They are from PBE0 with 1/ε∞ of exact exchange, in one snapshot of PET-MAD's zero-point and 300 K vibrations. The channel's edges are HSE06's at r²SCAN's lattice, with the valence edge raised as spin–orbit coupling raises r²SCAN's. The code is our DFT code, but for the channel's lattice and spin–orbit shift and the glass's ε∞, which are VASP's.", "check_against_measurements": {"summary": "This method failed its check, against internal photoemission from one group on 12 channels and photoemission from seven groups on silicon. Between channels, a change in the insulator's conduction edge over the channel's valence edge was 0.68 eV off (root mean square), where 0.5 was allowed and predicting no change gives 0.70. A change of insulator was 0.69 eV off for electrons, against 0.64, and 0.87 for holes, against 0.92. Without silica, both were about twice as far off as predicting no change. Against internal photoemission, the conduction edges of insulators other than silica lay 0.5 eV too low on silicon, on average, and 0.5 eV too high on germanium. Barriers for holes were 0.7 eV too high on average, and Al₂O₃'s and HfO₂'s on silicon 0.9 to 2.3 eV too high. Nine of the alloy channels weren't compared, SiGe among them. The channel's gap, which the barrier for electrons subtracts, is unchecked, as are the density, the permittivity and the bonds.", "properties": {}}, "caveats": ["The potential feels no long-range field, and it sets where the ions near the interface end up, and so the interface's dipole. Melting eight pairs again in r²SCAN moved their mean barriers by up to 0.7 eV, and the standard errors leave that out.", "A stack has a gap if r²SCAN gives it over 0.3 eV at its one k-point. The others are averaged in, and the mean is unsound if they are the majority.", "By our own rule, a cell is partly crystallised if its cations' strongest Bragg peak is over half a perfect crystal's. Glassy ones have 0.15 to 0.4 of it, and some lie between.", "The hybrid's gaps of these glasses can miss those of real films by about 2 eV either way. Silica's is 9.9 eV against a measured 8.9 (Afanas'ev and Stesmans, 2000)."], "this_stack": {"electron_barrier_ev": 1.253, "hole_barrier_ev": 2.952, "r2scan_gap_at_one_k_point_ev": 1.18}, "mean_of_all_stacks": {"electron_barrier_ev": 1.361, "hole_barrier_ev": 2.845, "percent_with_a_gap": 100.0}, "partly_crystallised": false, "strongest_bragg_peak_of_the_cations": 0.319, "mean_atom_of_the_channel_faces": {"bonds_to_insulator_anions": 1.938, "bonds_to_insulator_cations": 0.0, "bonds_along_the_face": 0.125, "share_with_under_four_bonds": 0.0}, "largest_force_left_ev_angstrom": 0.884, "quench_ps": 13.8, "structure_from_learned_potential": {"lattice_angstrom": [[10.88, 0.0, 0.0], [0.0, 10.88, 0.0], [0.0, 0.0, 33.906]], "sites_fractional": [["Si", 0.0338, 0.0098, 0.3996], ["Si", 0.2265, 0.2296, 0.4045], ["Si", 0.0121, 0.5127, 0.4023], ["Si", 0.22, 0.7244, 0.3991], ["Si", 0.5246, 0.0227, 0.3997], ["Si", 0.7466, 0.23, 0.3974], ["Si", 0.5171, 0.5251, 0.4068], ["Si", 0.7297, 0.731, 0.4069], ["Si", 0.123, 0.3717, 0.3628], ["Si", 0.3734, 0.1277, 0.3624], ["Si", 0.1278, 0.8696, 0.3576], ["Si", 0.3755, 0.6219, 0.3633], ["Si", 0.6273, 0.3814, 0.3638], ["Si", 0.8848, 0.1159, 0.3603], ["Si", 0.6273, 0.87, 0.3633], ["Si", 0.8709, 0.6264, 0.364], ["Si", 0.0009, 0.2499, 0.3209], ["Si", 0.2536, 0.0005, 0.3205], ["Si", 0.9939, 0.7479, 0.3209], ["Si", 0.2502, 0.497, 0.3222], ["Si", 0.5004, 0.2542, 0.3223], ["Si", 0.7503, 0.996, 0.3215], ["Si", 0.498, 0.7498, 0.3223], ["Si", 0.7512, 0.5019, 0.3219], ["Si", 0.125, 0.125, 0.2808], ["Si", 0.375, 0.375, 0.2808], ["Si", 0.125, 0.625, 0.2808], ["Si", 0.375, 0.875, 0.2808], ["Si", 0.625, 0.125, 0.2808], ["Si", 0.875, 0.375, 0.2808], ["Si", 0.625, 0.625, 0.2808], ["Si", 0.875, 0.875, 0.2808], ["Si", 0.0, 0.0, 0.2407], ["Si", 0.25, 0.25, 0.2407], ["Si", 0.0, 0.5, 0.2407], ["Si", 0.25, 0.75, 0.2407], ["Si", 0.5, 0.0, 0.2407], ["Si", 0.75, 0.25, 0.2407], ["Si", 0.5, 0.5, 0.2407], ["Si", 0.75, 0.75, 0.2407], ["Si", 0.125, 0.375, 0.2005], ["Si", 0.375, 0.125, 0.2005], ["Si", 0.125, 0.875, 0.2005], ["Si", 0.375, 0.625, 0.2005], ["Si", 0.625, 0.375, 0.2005], ["Si", 0.875, 0.125, 0.2005], ["Si", 0.625, 0.875, 0.2005], ["Si", 0.875, 0.625, 0.2005], ["Si", 0.0, 0.25, 0.1604], ["Si", 0.25, 0.0, 0.1604], ["Si", 0.0, 0.75, 0.1604], ["Si", 0.25, 0.5, 0.1604], ["Si", 0.5, 0.25, 0.1604], ["Si", 0.75, 0.0, 0.1604], ["Si", 0.5, 0.75, 0.1604], ["Si", 0.75, 0.5, 0.1604], ["Si", 0.125, 0.125, 0.1203], ["Si", 0.375, 0.375, 0.1203], ["Si", 0.125, 0.625, 0.1203], ["Si", 0.375, 0.875, 0.1203], ["Si", 0.625, 0.125, 0.1203], ["Si", 0.875, 0.375, 0.1203], ["Si", 0.625, 0.625, 0.1203], ["Si", 0.875, 0.875, 0.1203], ["Si", 0.9986, 0.003, 0.0786], ["Si", 0.2517, 0.2507, 0.078], ["Si", 0.0023, 0.4958, 0.082], ["Si", 0.2486, 0.7539, 0.0797], ["Si", 0.5001, 0.0011, 0.0807], ["Si", 0.7475, 0.2527, 0.0812], ["Si", 0.4982, 0.5006, 0.077], ["Si", 0.7442, 0.7544, 0.079], ["Si", 0.1227, 0.3769, 0.0388], ["Si", 0.3957, 0.1368, 0.0406], ["Si", 0.1333, 0.8868, 0.0383], ["Si", 0.3672, 0.6302, 0.0373], ["Si", 0.6298, 0.3718, 0.0375], ["Si", 0.864, 0.1266, 0.0402], ["Si", 0.6211, 0.8863, 0.0374], ["Si", 0.8751, 0.6205, 0.0445], ["Si", 0.9722, 0.2676, 0.0017], ["Si", 0.2332, 0.9601, 0.9781], ["Si", 0.0143, 0.7329, 0.0077], ["Si", 0.218, 0.5256, 0.9968], ["Si", 0.5561, 0.2018, 0.9977], ["Si", 0.7227, 0.0331, 0.9949], ["Si", 0.4659, 0.7863, 1.0], ["Si", 0.7767, 0.4881, 0.999], ["O", 0.6309, 0.1325, 0.4034], ["Sr", 0.4731, 0.519, 0.7477], ["O", 0.0719, 0.0642, 0.5812], ["Sr", 0.7487, 0.0366, 0.8439], ["O", 0.8798, 0.3808, 0.9837], ["O", 0.8512, 0.4299, 0.8739], ["Sr", 0.1279, 0.1342, 0.5187], ["Sr", 0.3325, 0.2921, 0.9245], ["O", 0.2499, 0.085, 0.8812], ["Sr", 0.8036, 0.996, 0.4765], ["Sr", 0.3244, 0.0537, 0.6287], ["O", 0.62, 0.8554, 0.7065], ["Hf", 0.4581, 0.5776, 0.8535], ["Hf", 0.9013, 1.0, 0.571], ["O", 0.1074, 0.6289, 0.9867], ["Sr", 0.2331, 0.004, 0.735], ["O", 0.0815, 0.4973, 0.8493], ["Hf", 0.9626, 0.8466, 0.7576], ["Sr", 0.4339, 0.7345, 0.6757], ["Sr", 0.0929, 0.0669, 0.8257], ["O", 0.492, 0.0143, 0.4461], ["O", 0.9674, 0.8996, 0.5196], ["O", 0.6545, 0.7112, 0.638], ["Hf", 0.9704, 0.3368, 0.8403], ["O", 0.0332, 0.3279, 0.7037], ["Sr", 0.7047, 0.3252, 0.9179], ["O", 0.0635, 0.3575, 0.5132], ["O", 0.5881, 0.508, 0.8916], ["O", 0.7787, 0.7799, 0.4485], ["Sr", 0.0321, 0.1873, 0.6439], ["O", 0.3925, 0.7369, 0.7489], ["Sr", 0.6851, 0.3886, 0.8192], ["O", 0.9748, 0.0037, 0.8895], ["Hf", 0.8605, 0.6825, 0.6081], ["O", 0.3968, 0.1467, 0.7125], ["O", 0.8942, 0.4185, 0.7897], ["O", 0.5185, 0.3081, 0.775], ["O", 0.3004, 0.8226, 0.6284], ["O", 0.8904, 0.814, 0.7051], ["O", 0.2519, 0.1031, 0.9655], ["O", 0.2772, 0.2759, 0.4467], ["O", 0.6762, 0.5868, 0.7237], ["O", 0.9256, 0.788, 0.9744], ["O", 0.2179, 0.879, 0.8068], ["O", 0.5702, 0.5917, 0.8101], ["Sr", 0.6582, 0.447, 0.6606], ["Sr", 0.9789, 0.5216, 0.731], ["Hf", 0.9168, 0.8535, 0.9206], ["O", 0.018, 0.1945, 0.9638], ["Sr", 0.4343, 0.1762, 0.8358], ["O", 0.0313, 0.6899, 0.7823], ["Sr", 0.6611, 0.1883, 0.575], ["O", 0.7305, 0.991, 0.5438], ["Hf", 0.8983, 0.3274, 0.4879], ["O", 0.032, 0.6444, 0.5964], ["O", 0.0005, 0.9412, 0.4405], ["O", 0.8348, 0.1257, 0.6111], ["O", 0.5447, 0.7207, 0.9662], ["O", 0.1005, 0.6762, 0.5012], ["O", 0.2512, 0.7919, 0.4403], ["O", 0.736, 0.5461, 0.9569], ["Hf", 0.1048, 0.8452, 0.4838], ["Sr", 0.2547, 0.3324, 0.6992], ["O", 0.5537, 0.0389, 0.7885], ["O", 0.6183, 0.6321, 0.4176], ["Sr", 0.2532, 0.7283, 0.5646], ["O", 0.146, 0.8002, 0.7263], ["O", 0.8908, 0.1806, 0.822], ["O", 0.0686, 0.2637, 0.8887], ["O", 0.4717, 0.7307, 0.5387], ["Hf", 0.1041, 0.1064, 0.9185], ["O", 0.1431, 0.2855, 0.8062], ["Sr", 0.6009, 0.8474, 0.5807], ["O", 0.4642, 0.4726, 0.4479], ["Sr", 0.5894, 0.8149, 0.7764], ["O", 0.7859, 0.2511, 0.4429], ["O", 0.2819, 0.5051, 0.5527], ["O", 0.2436, 0.4682, 0.9539], ["Sr", 0.2418, 0.8198, 0.8785], ["O", 0.2323, 0.5165, 0.7619], ["O", 0.0199, 0.7316, 0.8933], ["Hf", 0.2283, 0.7223, 0.7751], ["O", 0.8765, 0.8655, 0.6132], ["O", 0.592, 0.392, 0.5948], ["O", 0.7654, 0.7729, 0.8963], ["O", 0.8209, 0.8459, 0.7958], ["O", 0.2936, 0.6361, 0.8302], ["Sr", 0.7074, 0.0194, 0.6624], ["O", 0.3617, 0.8778, 0.9792], ["Sr", 0.0957, 0.4365, 0.5794], ["Sr", 0.3848, 0.4283, 0.6102], ["Sr", 0.878, 0.6437, 0.4999], ["O", 0.962, 0.4622, 0.4442], ["O", 0.7763, 0.9928, 0.9524], ["O", 0.7802, 0.4324, 0.5125], ["Sr", 0.4955, 0.2546, 0.451], ["O", 0.2196, 0.2997, 0.6271], ["O", 0.1248, 0.1219, 0.4145], ["O", 0.6266, 0.2127, 0.862], ["Sr", 0.0287, 0.5084, 0.9205], ["O", 0.4825, 0.7274, 0.8863], ["O", 0.9027, 0.1621, 0.5137], ["O", 0.5214, 0.2566, 0.9549], ["O", 0.7026, 0.18, 0.714], ["O", 0.7636, 0.6641, 0.5601], ["O", 0.3677, 0.4031, 0.8516], ["Sr", 0.8986, 0.6496, 0.8368], ["O", 0.4348, 0.492, 0.6774], ["O", 0.2388, 0.9239, 0.5112], ["O", 0.0198, 0.0182, 0.76], ["O", 0.1245, 0.6123, 0.4128], ["O", 0.1391, 0.9161, 0.9426], ["O", 0.5462, 0.0454, 0.6153], ["Hf", 0.5478, 0.1593, 0.7442], ["Sr", 0.427, 0.8365, 0.481], ["Sr", 0.9098, 0.2123, 0.7491], ["O", 0.1529, 0.0369, 0.673], ["Hf", 0.2202, 0.4481, 0.8171], ["O", 0.8524, 0.5884, 0.6602], ["Sr", 0.5919, 0.5375, 0.5403], ["Hf", 0.6327, 0.6662, 0.9195], ["Sr", 0.0893, 0.8374, 0.6562], ["Sr", 0.2184, 0.4893, 0.4828], ["Hf", 0.7353, 0.72, 0.6912]]}, "structure_after_r2scan": {"lattice_angstrom": [[10.88, 0.0, 0.0], [0.0, 10.88, 0.0], [0.0, 0.0, 33.906]], "sites_fractional": [["Si", 0.0337, 0.0111, 0.3986], ["Si", 0.2304, 0.2268, 0.4038], ["Si", 0.0119, 0.5143, 0.4004], ["Si", 0.2179, 0.7256, 0.3963], ["Si", 0.5261, 0.0212, 0.3992], ["Si", 0.7409, 0.2349, 0.3949], ["Si", 0.516, 0.5236, 0.4049], ["Si", 0.7312, 0.7258, 0.4067], ["Si", 0.1253, 0.371, 0.3631], ["Si", 0.374, 0.124, 0.3619], ["Si", 0.1248, 0.8711, 0.3561], ["Si", 0.3752, 0.6225, 0.3623], ["Si", 0.6243, 0.3827, 0.3614], ["Si", 0.8838, 0.1185, 0.3606], ["Si", 0.6293, 0.8682, 0.3636], ["Si", 0.8702, 0.6256, 0.3629], ["Si", 0.0022, 0.2502, 0.3209], ["Si", 0.2528, 0.0002, 0.3198], ["Si", 0.9925, 0.7475, 0.32], ["Si", 0.2499, 0.4967, 0.3218], ["Si", 0.4985, 0.2524, 0.3215], ["Si", 0.7505, 0.9964, 0.3216], ["Si", 0.4996, 0.75, 0.3219], ["Si", 0.751, 0.5022, 0.3207], ["Si", 0.125, 0.125, 0.2808], ["Si", 0.375, 0.375, 0.2808], ["Si", 0.125, 0.625, 0.2808], ["Si", 0.375, 0.875, 0.2808], ["Si", 0.625, 0.125, 0.2808], ["Si", 0.875, 0.375, 0.2808], ["Si", 0.625, 0.625, 0.2808], ["Si", 0.875, 0.875, 0.2808], ["Si", 0.0, 0.0, 0.2407], ["Si", 0.25, 0.25, 0.2407], ["Si", 0.0, 0.5, 0.2407], ["Si", 0.25, 0.75, 0.2407], ["Si", 0.5, 0.0, 0.2407], ["Si", 0.75, 0.25, 0.2407], ["Si", 0.5, 0.5, 0.2407], ["Si", 0.75, 0.75, 0.2407], ["Si", 0.125, 0.375, 0.2005], ["Si", 0.375, 0.125, 0.2005], ["Si", 0.125, 0.875, 0.2005], ["Si", 0.375, 0.625, 0.2005], ["Si", 0.625, 0.375, 0.2005], ["Si", 0.875, 0.125, 0.2005], ["Si", 0.625, 0.875, 0.2005], ["Si", 0.875, 0.625, 0.2005], ["Si", 0.0, 0.25, 0.1604], ["Si", 0.25, 0.0, 0.1604], ["Si", 0.0, 0.75, 0.1604], ["Si", 0.25, 0.5, 0.1604], ["Si", 0.5, 0.25, 0.1604], ["Si", 0.75, 0.0, 0.1604], ["Si", 0.5, 0.75, 0.1604], ["Si", 0.75, 0.5, 0.1604], ["Si", 0.125, 0.125, 0.1203], ["Si", 0.375, 0.375, 0.1203], ["Si", 0.125, 0.625, 0.1203], ["Si", 0.375, 0.875, 0.1203], ["Si", 0.625, 0.125, 0.1203], ["Si", 0.875, 0.375, 0.1203], ["Si", 0.625, 0.625, 0.1203], ["Si", 0.875, 0.875, 0.1203], ["Si", 0.9996, 0.0016, 0.0791], ["Si", 0.2524, 0.2511, 0.0777], ["Si", 0.9985, 0.5, 0.0825], ["Si", 0.2506, 0.7492, 0.0808], ["Si", 0.4912, 0.0051, 0.0777], ["Si", 0.7514, 0.2504, 0.0809], ["Si", 0.5005, 0.4981, 0.0775], ["Si", 0.7429, 0.7549, 0.079], ["Si", 0.1222, 0.3814, 0.0412], ["Si", 0.3798, 0.1393, 0.0314], ["Si", 0.1315, 0.8781, 0.0406], ["Si", 0.3668, 0.623, 0.0384], ["Si", 0.6337, 0.3714, 0.0376], ["Si", 0.8683, 0.1236, 0.0394], ["Si", 0.6211, 0.8864, 0.0374], ["Si", 0.8712, 0.6212, 0.0434], ["Si", 0.9832, 0.268, 0.0037], ["Si", 0.2433, 0.9512, 0.9853], ["Si", 0.0118, 0.7332, 0.0077], ["Si", 0.2137, 0.5253, 0.9975], ["Si", 0.5611, 0.2055, 0.9985], ["Si", 0.7217, 0.0352, 0.9954], ["Si", 0.4711, 0.7738, 0.0026], ["Si", 0.7816, 0.481, 0.9985], ["O", 0.6305, 0.1323, 0.4014], ["Sr", 0.454, 0.5188, 0.7461], ["O", 0.0704, 0.0858, 0.5737], ["Sr", 0.7307, 0.0403, 0.8394], ["O", 0.8869, 0.3743, 0.9831], ["O", 0.8313, 0.4424, 0.8699], ["Sr", 0.1206, 0.1342, 0.5062], ["Sr", 0.3495, 0.3116, 0.9217], ["O", 0.2442, 0.1316, 0.8867], ["Sr", 0.802, 0.9839, 0.474], ["Sr", 0.2807, 0.043, 0.6114], ["O", 0.6354, 0.8862, 0.7075], ["Hf", 0.4515, 0.5801, 0.8531], ["Hf", 0.9085, 0.997, 0.5678], ["O", 0.1042, 0.6294, 0.9866], ["Sr", 0.2196, 0.0082, 0.7303], ["O", 0.0689, 0.4994, 0.8514], ["Hf", 0.9536, 0.8432, 0.7588], ["Sr", 0.4185, 0.7165, 0.6732], ["Sr", 0.0768, 0.0721, 0.8234], ["O", 0.4998, 0.0121, 0.4463], ["O", 0.9713, 0.895, 0.5173], ["O", 0.6706, 0.7924, 0.632], ["Hf", 0.9532, 0.3449, 0.8377], ["O", 0.0245, 0.3288, 0.7032], ["Sr", 0.7077, 0.3168, 0.9164], ["O", 0.0625, 0.354, 0.5066], ["O", 0.5688, 0.4978, 0.8931], ["O", 0.7831, 0.7691, 0.4487], ["Sr", 0.0156, 0.1838, 0.6437], ["O", 0.3826, 0.7401, 0.7475], ["Sr", 0.6706, 0.3904, 0.8186], ["O", 0.9761, 0.9984, 0.8887], ["Hf", 0.8415, 0.6885, 0.6012], ["O", 0.3862, 0.1498, 0.7147], ["O", 0.8803, 0.4257, 0.7869], ["O", 0.5094, 0.3108, 0.7737], ["O", 0.2835, 0.805, 0.6253], ["O", 0.8925, 0.7681, 0.7095], ["O", 0.2962, 0.0948, 0.9918], ["O", 0.2822, 0.2686, 0.4466], ["O", 0.6192, 0.6174, 0.7103], ["O", 0.9294, 0.7959, 0.9738], ["O", 0.2179, 0.8906, 0.8094], ["O", 0.5608, 0.5922, 0.8087], ["Sr", 0.6524, 0.4337, 0.6626], ["Sr", 0.9922, 0.5272, 0.7345], ["Hf", 0.8979, 0.8578, 0.921], ["O", 0.0569, 0.2016, 0.9682], ["Sr", 0.4215, 0.1804, 0.8331], ["O", 0.03, 0.7005, 0.788], ["Sr", 0.6788, 0.2036, 0.5666], ["O", 0.7375, 0.9927, 0.5412], ["Hf", 0.8917, 0.3312, 0.4837], ["O", 0.9841, 0.6047, 0.5788], ["O", 0.0025, 0.9417, 0.4397], ["O", 0.8276, 0.1144, 0.6092], ["O", 0.5463, 0.7036, 0.9684], ["O", 0.1181, 0.6733, 0.4997], ["O", 0.2482, 0.7985, 0.4366], ["O", 0.7432, 0.5354, 0.9551], ["Hf", 0.111, 0.8419, 0.4818], ["Sr", 0.2471, 0.3261, 0.6937], ["O", 0.5568, 0.0464, 0.7874], ["O", 0.6148, 0.632, 0.4171], ["Sr", 0.255, 0.7052, 0.5608], ["O", 0.1373, 0.8028, 0.7288], ["O", 0.8754, 0.1868, 0.819], ["O", 0.0168, 0.2642, 0.8895], ["O", 0.4587, 0.7247, 0.5339], ["Hf", 0.0892, 0.1192, 0.9165], ["O", 0.1286, 0.2924, 0.8086], ["Sr", 0.5823, 0.8661, 0.5709], ["O", 0.4612, 0.4696, 0.4458], ["Sr", 0.5831, 0.8189, 0.7724], ["O", 0.7676, 0.2695, 0.4406], ["O", 0.2897, 0.4803, 0.5508], ["O", 0.2381, 0.4681, 0.9542], ["Sr", 0.2227, 0.812, 0.881], ["O", 0.2181, 0.5259, 0.7637], ["O", 0.0098, 0.7357, 0.8961], ["Hf", 0.224, 0.733, 0.7774], ["O", 0.9205, 0.8556, 0.6062], ["O", 0.6031, 0.3975, 0.5943], ["O", 0.7542, 0.7666, 0.8977], ["O", 0.8117, 0.8463, 0.7967], ["O", 0.2846, 0.641, 0.8322], ["Sr", 0.6589, 0.0364, 0.6532], ["O", 0.3647, 0.8613, 0.9812], ["Sr", 0.0913, 0.4115, 0.5741], ["Sr", 0.3899, 0.3837, 0.6064], ["Sr", 0.8928, 0.6379, 0.5055], ["O", 0.9569, 0.4667, 0.4421], ["O", 0.7771, 0.9983, 0.9521], ["O", 0.7796, 0.4267, 0.5144], ["Sr", 0.5019, 0.2525, 0.4515], ["O", 0.2048, 0.2859, 0.625], ["O", 0.125, 0.1225, 0.4145], ["O", 0.6111, 0.2151, 0.8616], ["Sr", 0.0118, 0.5074, 0.9222], ["O", 0.4795, 0.7234, 0.8878], ["O", 0.8964, 0.1627, 0.5061], ["O", 0.5287, 0.2548, 0.9546], ["O", 0.6824, 0.2064, 0.7073], ["O", 0.7368, 0.6864, 0.5547], ["O", 0.3594, 0.407, 0.8499], ["Sr", 0.8847, 0.656, 0.8389], ["O", 0.4117, 0.4797, 0.6735], ["O", 0.2423, 0.924, 0.5087], ["O", 0.0054, 0.019, 0.7579], ["O", 0.1231, 0.6147, 0.4115], ["O", 0.1644, 0.952, 0.9448], ["O", 0.5122, 0.0764, 0.6004], ["Hf", 0.5415, 0.1644, 0.7423], ["Sr", 0.4279, 0.8262, 0.4749], ["Sr", 0.8914, 0.2168, 0.7458], ["O", 0.1425, 0.0279, 0.6674], ["Hf", 0.2079, 0.4553, 0.8185], ["O", 0.8111, 0.5947, 0.6517], ["Sr", 0.5851, 0.5394, 0.538], ["Hf", 0.6257, 0.6536, 0.9204], ["Sr", 0.0833, 0.8244, 0.6577], ["Sr", 0.2251, 0.4815, 0.4794], ["Hf", 0.7245, 0.7394, 0.6856]]}, "definitions": "The barrier for holes is the channel's valence edge less the insulator's, and that for electrons is the insulator's conduction edge less the channel's. By our own rule, the glass's valence edge passes over one filled level for every 20 anions, which in oxides usually puts it 0.2 to 0.7 eV under the highest, and with nitrogen can put it further. Its conduction edge passes over up to as many empty levels that are spread over fewer than ten atoms.", "run_times": ["r²SCAN and HSE06 on the channel's crystal in our DFT code (8 atoms): 26 s on 16 vCPUs (Intel Xeon).", "melt, quench and vibrations of the glass with PET-MAD, 6 runs (99 atoms): 1,727 to 2,499 s each on 4 vCPUs (AMD EPYC).", "r²SCAN relaxation of the glass in our DFT code, 6 runs (99 atoms): 224 to 1,028 s each on 16 vCPUs (AMD EPYC, Intel Xeon).", "levels of the glass in our DFT code, once with HSE06 and twice with dielectric-dependent PBE0, 6 runs (99 atoms): 492 to 1,170 s each on 16 vCPUs (AMD EPYC, Intel Xeon).", "melt and quench of the insulator on the channel with PET-MAD, 10 runs (212 atoms): 420 to 1,665 s each on 16 vCPUs (AMD EPYC, Intel Xeon).", "r²SCAN relaxation of the stack in our DFT code, 10 runs (212 atoms): 144 to 443 s each on 16 vCPUs (AMD EPYC, Intel Xeon)."]}